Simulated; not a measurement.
{"formula": "CaEu4F10", "space_group": "Immm", "property": "relaxed structure and formation energy", "method": {"name": "r²SCAN", "program": "dft", "known_error": "On oxides and halides in our tests, it missed measured formation enthalpies by 0.07 eV per atom and volumes by 1% on average. Its competing phases and elements may have used any of our builds. Put on one zero, their energies agreed within 0.13 meV per atom in nine of ten, but about one magnetic run in fifty ended in another state."}, "notes": ["A learned potential took the relaxation's first steps, and DFT finished it. No distortion of lower symmetry was looked for, except any that an order of spins or orbitals brings, so the crystal may be unstable against one.", "The hull is built from a list of measured and predicted phases of these elements, in the same method. Most of those were relaxed by a learned potential and then loosely by DFT, which in a few left the potential's cell as it was.", "A label such as Eu1 counts that element's sites, in the structure's order.", "Our list of phases has no other structure of this formula, so none was compared.", "r²SCAN can make the volume of a compound of divalent Eu 5% too small.", "r²SCAN can choose the wrong magnetic order, or give one to a crystal that really has none."], "caution": "Some of these results are doubtful; see the notes after them.", "values": {"formation_energy_eV_per_atom": -4.112, "energy_above_hull_meV_per_atom": 9, "cohesive_energy_eV_per_atom": 5.42, "band_gap_eV": 0.17, "gap_is_direct": false, "least_direct_gap_eV": 0.18, "density_g_per_cm3": 5.9, "volume_Å3_per_atom": 15.73, "magnetic_order": "ferromagnetic", "kind_of_order_is_decided_in_this_method": false, "net_moment_μB_per_formula_unit": 28.0, "dimensions_of_bonding": 3, "is_polar": false, "nearest_neighbours_Å": {"Ca–F": 2.37, "Eu–F": 2.49}, "neighbours": {"Ca": "8 F (4 at 2.37 and 4 at 2.43 Å) [CaF₈ cube]", "Eu1": "8 F (4 at 2.49 and 4 at 2.52 Å) [EuF₈ cube]", "Eu2": "8 F (2 at 2.49 and 6 at 2.51 Å) [EuF₈ cube]", "F1": "2 Ca at 2.43 Å and 2 Eu at 2.49 Å", "F2": "1 Ca at 2.37 Å and 3 Eu (2 at 2.51 and 1 at 2.52 Å)", "F3": "4 Eu (2 at 2.49, 1 at 2.51 and 1 at 2.52 Å)"}, "shortest_distances_of_other_pairs_Å": {"Eu–Eu": 3.93}, "lowest_mixture_of_other_formulas": [{"formula": "EuF2", "space_group": "Fm-3m", "share_of_atoms": 0.8, "formation_energy_eV_per_atom": -4.09, "structure_is_from": "the Materials Project"}, {"formula": "CaF2", "space_group": "Fm-3m", "share_of_atoms": 0.2, "formation_energy_eV_per_atom": -4.245, "structure_is_from": "the Materials Project"}], "energy_above_that_mixture_meV_per_atom": 9}, "structure": {"cell": {"a": 4.057, "b": 5.744, "c": 20.247}, "sites": [["Ca", "2a", 0, 0, 0], ["Eu", "4i", 0, 0, 0.1982], ["Eu", "4i", 0, 0, 0.403], ["F", "4h", 0, 0.2665, 0.5], ["F", "8l", 0, 0.2432, 0.0947], ["F", "8l", 0, 0.2476, 0.3009]], "relaxed_in": "r²SCAN", "before_relaxation": {"source": "a calculated one, made by putting other elements into a structure from the Materials Project or the Crystallography Open Database and relaxing it with the learned potential PET-OMat", "space_group": "Immm", "cell": {"a": 4.097, "b": 5.793, "c": 20.429}, "sites": [["Ca", "2a", 0, 0, 0], ["Eu", "4i", 0, 0, 0.1986], ["Eu", "4i", 0, 0, 0.4026], ["F", "4h", 0, 0.2647, 0.5], ["F", "8l", 0, 0.243, 0.0952], ["F", "8l", 0, 0.2491, 0.301]]}}, "notes_on_the_results": {"notes": ["The lowest orders that were compared lie within 1 meV per magnetic atom of each other, so in this method the crystal would order only below about 10 K, if at all, unless other pairs of spins couple more strongly.", "Through its 8 F, Ca shares edges with 2 Ca and 10 Eu. Through its 8 F, Eu1 shares edges with 1 Ca and 11 Eu. Through its 8 F, Eu2 shares edges with 4 Ca and 8 Eu.", "The formation energy is relative to fcc Ca, distorted bcc Eu (antiferromagnetic in r²SCAN) and F₂ molecules.", "The magnetic order is undecided, since the lowest states are too close to rank with confidence.", "The gap depends on the order: in r²SCAN and on the same k-points, another state, with opposed spins and no net moment, has a gap that is 0.14 eV wider.", "The band gap is indirect, from the zone-boundary point k = (0.5, 0, 0.5) to Γ. Both edges of the gap belong to the majority spin. The least direct gap within one spin lies at Γ. r²SCAN puts europium's filled 4f states too high, so the real gap may be much wider than r²SCAN's. Here k is in the reciprocal axes of the conventional cell."]}, "run_times": {"relaxation_and_ground_state": ["r²SCAN single point, 9 runs (15 atoms, spin-polarised): from 19 s to 40 s (both of those: 80 k-points, light settings) on 4 vCPUs (Intel Xeon), summing to 4.6 min.", "r²SCAN single point, 21 runs (spin-polarised): from 10 s (30 atoms, 40 k-points, light settings) to 70 s (30 atoms, 80 k-points) on 16 vCPUs, summing to 11 min.", "r²SCAN relaxation (15 atoms, 80 k-points, spin-polarised, 5 steps): 27 s on 16 vCPUs (Intel Xeon).", "r²SCAN single point with band energies, 2 runs (15 atoms, 160 k-points, spin-polarised): 20 s (bands at 11 k-points) and 61 s (bands at 93 k-points) on 16 vCPUs (Intel Xeon).", "Together these used 3.8 vCPU-hours."]}}